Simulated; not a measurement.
{"formula": "ZnS", "space_group": "P3m1", "property": "spin–orbit splittings at the band edges", "method": {"name": "r²SCAN with spin–orbit coupling", "program": "dft", "known_error": "In our tests on 11 semiconductors with no atom heavier than tellurium, r²SCAN's split-off energies were typically 5% under the measured ones (in Carrier and Wei, arXiv:cond-mat/0403409), while its gaps are usually too narrow, and its spin splittings have had only one test against measurement (Sakano et al., arXiv:1205.3005)."}, "notes": ["The bands, and so the gap, were made self-consistent with spin–orbit coupling, with no atom moved.", "The remaining notes are on the crystal's structure and ground state.", "The gap in r²SCAN is typically 20 to 30% too narrow, by our tests."], "structure": {"cell": {"a": 3.809, "c": 49.843}, "sites": [["Zn", "1a", 0, 0, 0], ["Zn", "1a", 0, 0, 0.125], ["Zn", "1a", 0, 0, 0.2501], ["Zn", "1a", 0, 0, 0.3751], ["Zn", "1a", 0, 0, 0.625], ["Zn", "1a", 0, 0, 0.7501], ["Zn", "1b", "1/3", "2/3", 0.0625], ["Zn", "1b", "1/3", "2/3", 0.3126], ["Zn", "1b", "1/3", "2/3", 0.5001], ["Zn", "1b", "1/3", "2/3", 0.6876], ["Zn", "1b", "1/3", "2/3", 0.8751], ["Zn", "1c", "2/3", "1/3", 0.1876], ["Zn", "1c", "2/3", "1/3", 0.4376], ["Zn", "1c", "2/3", "1/3", 0.5626], ["Zn", "1c", "2/3", "1/3", 0.8125], ["Zn", "1c", "2/3", "1/3", 0.9376], ["S", "1a", 0, 0, 0.0782], ["S", "1a", 0, 0, 0.2033], ["S", "1a", 0, 0, 0.3283], ["S", "1a", 0, 0, 0.5782], ["S", "1a", 0, 0, 0.7033], ["S", "1a", 0, 0, 0.9532], ["S", "1b", "1/3", "2/3", 0.0156], ["S", "1b", "1/3", "2/3", 0.2657], ["S", "1b", "1/3", "2/3", 0.4532], ["S", "1b", "1/3", "2/3", 0.6407], ["S", "1b", "1/3", "2/3", 0.8282], ["S", "1c", "2/3", "1/3", 0.1407], ["S", "1c", "2/3", "1/3", 0.3908], ["S", "1c", "2/3", "1/3", 0.5158], ["S", "1c", "2/3", "1/3", 0.7657], ["S", "1c", "2/3", "1/3", 0.8908]], "relaxed_in": "r²SCAN", "starting_structure": "a calculated one from the Materials Project"}, "values": {"r²SCAN_gap_without_the_coupling_eV": 2.73, "r²SCAN_gap_with_the_coupling_eV": 2.71, "valence_top_at": "Γ", "conduction_bottom_at": "Γ", "valence_spin_splitting_meV": 0, "valence_spin_splitting_coefficient_α_eV_Å": "under 0.05", "conduction_spin_splitting_meV": 0, "conduction_spin_splitting_coefficient_α_eV_Å": "under 0.05"}, "measured": ["Measured on ZnS (phase not stated): band gap 3.68 eV (bulk, approximate value).", "Measured on ZnS (β (cubic)): band gap 3.6 eV (direct).", "Measured on ZnS (phase not stated): band gap 3.54 eV (298 K)."], "ground_state": {"method": "r²SCAN", "program": "dft", "energy_above_hull_meV_per_atom": 0, "magnetic_order": "none"}, "notes_on_the_results": {"notes": ["Without the coupling, the conduction edge at Γ has three levels within 285 meV. With it, the second pair of levels there lies 275 meV higher than the first, and the third 285 meV higher. The closest fit to one threefold level has a split-off energy of under 1 meV. That doesn't count as a value, since unrelated levels can fit so small an energy by chance.", "Without the coupling, the valence edge isn't a threefold level that lies clear of the other bands, so it gets no split-off energy.", "Spins at the valence edge: the band's two branches lie within 1 meV of each other. Near Γ they have no splitting that is linear in k, or one with a coefficient under 0.05 eV Å.", "Spins at the conduction edge: the band's two branches lie within 1 meV of each other. Near Γ they have no splitting that is linear in k, or one with a coefficient under 0.05 eV Å."]}, "run_times": {"this_property": ["r²SCAN+SOC single point with band energies (32 atoms, 36 k-points, with a search for the band edges over many further k-points): 2.5 min on 16 vCPUs (AMD EPYC)."]}}